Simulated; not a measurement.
{"formula": "Zn2Mo3O8", "space_group": "P6_3mc", "property": "band gap's change with temperature", "method": {"name": "the non-adiabatic theory of Allen, Heine and Cardona, with r²SCAN's electrons and harmonic phonons from displaced atoms in a supercell, and a learned potential's thermal expansion", "program": "VASP 6.6.1, with our DFT code for the Born charges, the electronic permittivity and the expansion's effect on the gap; UPET 0.3.1 for the learned potentials; phonopy 4.13.0 to test the phonons; and our own scripts for the force constants, the longest polar waves, Fröhlich's estimate and the expansion", "known_error": "In our tests on tetrahedral group IV, III–V and II–VI semiconductors, 12 slopes near 300 K were typically 12% off measurement, mostly too gentle, and 15 zero-point shifts 40% off (most against the values in Miglio et al., arXiv:2011.12765), mostly too large in size, but other crystals may err far more: in LiH the method missed nearly all of the gap's measured fall from 0 to 300 K."}, "notes": ["Each shift, and each change of the cell, is from the static crystal, whose atoms are at rest. A band edge's shift is positive upward in energy. The edges' wave vectors are the ground state's, and a real or warm crystal may order its valleys otherwise. Excitons, spin–orbit coupling and the phonons' anharmonicity are left out.", "The thermal expansion is by the quasi-harmonic approximation to first order, in the learned potential PET-OMAD, on a structure that the potential relaxed and DFT didn't. Its strains are put on the cell that is given, and DFT gives their effect on the gap.", "Such potentials' expansions are typically 10 to 20% off measurement, and sometimes far more, and they often err on which axis expands more.", "The phonons were calculated in one supercell, of 78 atoms and with one wave vector for its electrons, and interpolated to a mesh of 14×14×8, with a correction for longer polar waves.", "A broadening of the levels by 20 meV leaves the polar phonons' part of the slope unsure by about 20%, and usually too steep.", "The interpolation has the atoms' dipoles but not their quadrupoles, which overstates the piezoelectric coupling to sound, and can steepen the gap's fall by a few hundredths of a meV/K.", "Fröhlich's binding, αħω, is what the field of the polar phonons alone would give a carrier at its band edge, and is only for comparison. Its mass is the square of the mean of √m over directions and over the edge's bands, a polar phonon's energy from the edge.", "A band edge's k is in the reciprocal vectors of the cell that is given.", "The gap at 300 K is the ground state's gap plus the shift, so it has that gap's error.", "The remaining notes are on the crystal's structure and ground state.", "A U works against bonds between atoms of Mo or W, and favours moments in their place. There are such bonds in this crystal, whose energy above the hull may therefore be much too high, unless the competing phases have them too.", "In our tests on oxides, the gap in r²SCAN with a U missed measured ones by 0.5 eV on average, and was about as often too wide as too narrow."], "caution": "Some of these results are doubtful; see the notes after them.", "values": {"slope_at_300_K_meV_per_K": -0.71, "zero_point_shift_meV": -630, "shift_at_300_K_meV": -738, "change_from_0_to_300_K_meV": -108, "band_gap_at_300_K_in_r²SCAN+U_eV": 1.67, "by_vibrations_at_a_fixed_lattice": {"slope_at_300_K_meV_per_K": -0.71, "zero_point_shift_meV": -629, "shift_at_300_K_meV": -737}, "by_thermal_expansion": {"slope_at_300_K_meV_per_K": 0.0, "zero_point_shift_meV": -1, "shift_at_300_K_meV": 0}, "valence_edge_at_a_fixed_lattice": {"at": "a point near k = (0.45, 0.09, 0)", "slope_at_300_K_meV_per_K": 0.54, "zero_point_shift_meV": 334, "shift_at_300_K_meV": 417}, "conduction_edge_at_a_fixed_lattice": {"at": "M", "slope_at_300_K_meV_per_K": -0.17, "zero_point_shift_meV": -296, "shift_at_300_K_meV": -321}, "frohlich_coupling": {"hole": 5.4, "electron": null}, "frohlich_binding_meV": {"hole": 351, "electron": null}, "frohlich_mass_m_e": {"hole": 19, "electron": null}, "mean_electronic_permittivity": 6.2, "mean_static_permittivity": 13.4, "mean_polar_phonon_meV": 64, "mean_phonon_meV": 48, "rms_displacement_along_one_axis_pm": {"O": {"0 K": 5.1, "300 K": 7.0}, "Zn": {"0 K": 4.0, "300 K": 7.2}, "Mo": {"0 K": 3.0, "300 K": 5.4}}, "volume_change_in_a_learned_potential_percent": {"0 K": 0.73, "300 K": 1.05}, "axes_change_at_300_K_in_a_learned_potential_percent": {"a": 0.34, "c": 0.37}}, "measured": ["Measured: band gap 1.75 eV (polar hexagonal A2Mo3O8 (kamiokite type), single crystal, optical transmittance).", "Measured: band gap 1.9 eV."], "structure": {"cell": {"a": 5.773, "c": 9.91}, "sites": [["Zn", "2b", "1/3", "2/3", 0], ["Zn", "2b", "1/3", "2/3", 0.4318], ["Mo", "6c", 0.1454, 0.8546, 0.6982], ["O", "2a", 0, 0, 0.0554], ["O", "2b", "1/3", "2/3", 0.8039], ["O", "6c", 0.1669, 0.8331, 0.3146], ["O", "6c", 0.4882, 0.5118, 0.5831]], "relaxed_in": "r²SCAN+U (U = 2.7 eV on Mo)", "starting_structure": "a measured one from the Crystallography Open Database"}, "ground_state": {"method": "r²SCAN+U", "program": "our DFT code", "energy_above_hull_meV_per_atom": 94, "band_gap_eV": 2.4, "magnetic_order": "none"}, "notes_on_the_results": {"notes": ["A second learned potential, PET-MAD, gives its own expansion, likewise of a structure that it relaxed, which moves the gap by +1 meV at 0 K and +2 meV at 300 K, with a slope of +0.003 meV/K.", "Halving that mesh moves the shifts at 0 and 300 K by 2 and 1 meV, and the slope by 0.00 meV/K.", "Another valley lies close to the conduction edge, and may shift differently.", "The conduction band is flat, or curves towards the gap, in some direction, so its Fröhlich coupling isn't given, and nothing here shows whether an electron would trap itself, which this theory leaves out.", "This calculation leaves out the ground state's Hubbard correction, without which the levels can come in another order, so a state that is shifted may not be the ground state's edge.", "The conduction edge's shift was taken 0.09 Å⁻¹ from it, at the nearest point that the sums' meshes hold, which makes it less sure.", "In VASP's runs for the vibrations, the gap between the wave vectors of the ground state's edges is 1.91 eV before any shift.", "The vibrations are calculated without Hubbard's correction, in the cell that was relaxed with it."]}, "run_times": {"this_property": ["Our DFT code, r²SCAN single point (26 atoms, 75 k-points): 19 s on 4 vCPUs (Intel Xeon).", "Our DFT code, r²SCAN DFPT permittivity and Born charges with their ground state (26 atoms, 75 k-points, further k-points of its own for the field's response): 26 s on 16 vCPUs (Intel Xeon).", "The learned potential PET-OMAD, relaxation, and quasi-harmonic phonons in supercells (26-atom unit cell): 8.9 min on 4 vCPUs (AMD EPYC).", "Our DFT code, r²SCAN+U single point, 7 runs (26 atoms, 196 k-points): 27 to 48 s each on 4 vCPUs, summing to 4.6 min.", "Our DFT code, r²SCAN+U single point with band energies, 7 runs (26 atoms, 196 k-points): from 12 s (bands at 36 k-points) to 23 s (bands at 37 k-points) on 16 vCPUs, summing to 2.1 min.", "Our DFT code, r²SCAN+U single point with band energies, 4 runs (26 atoms, 196 k-points): from 22 s to 24 s (both of those: bands at 3 k-points) on 4 vCPUs (AMD EPYC), summing to 92 s.", "The learned potential PET-MAD, relaxation, and quasi-harmonic phonons in supercells (26-atom unit cell): 8.5 min on 4 vCPUs (AMD EPYC)."]}}